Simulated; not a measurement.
{"formula": "MgAu2F8", "space_group": "C2/m", "property": "surface energy and band edges", "of": {"face": "(1 1 0)", "termination": "F (out of AuF), with F at 0.47 Å, Au (out of AuF) at 1.59 Å and F at 2.72 Å beneath it as cut"}, "method": {"name": "r²SCAN+rVV10 on a slab", "program": "dft"}, "notes": ["The cut isn't flat, but goes round some atoms.", "The cut breaks 7.0 Mg–F (2.03 Å) bonds per nm², besides 7.0 Au–F (2.66 Å) contacts, for the two new faces together.", "The slab is bare and stoichiometric. A learned potential (PET-OMat) chose its cut and starting positions, from which r²SCAN+rVV10 relaxed it, with its middle held.", "The values leave out spin–orbit coupling.", "The remaining notes are on the crystal's structure and ground state.", "In our tests on compounds of Rh, Ir, Pd, Pt or Au with oxygen or a halogen, the gap in r²SCAN+rVV10 was typically 30 to 50% narrower than HSE06's, which may itself be too wide."], "caution": "Some of these results are doubtful; see the notes after them.", "values": {"surface_energy_J_per_m2": null, "ionisation_energy_eV": null, "electron_affinity_eV": null}, "structure": {"cell": {"a": 8.841, "b": 6.432, "c": 5.321, "beta": 102.71}, "sites": [["Mg", "2a", 0, 0, 0], ["Au", "4i", 0.3515, 0, 0.7438], ["F", "4i", 0.1317, 0, 0.7485], ["F", "4i", 0.4323, 0, 0.2565], ["F", "8j", 0.1427, 0.1983, 0.2373]], "relaxed_in": "r²SCAN+rVV10", "starting_structure": "a calculated one from the Alexandria database", "slab": {"atoms": 44, "thickness_A": 20.6, "surface_cell": {"a": 5.47, "b": 5.32, "gamma": 100.2}}}, "ground_state": {"method": "r²SCAN+rVV10", "program": "dft", "energy_above_hull_meV_per_atom": 21, "magnetic_order": "none"}, "notes_on_the_results": {"notes": ["More than 3.5 Å below the face, neighbouring atoms move 0.6 Å against each other as the slab relaxes, so it may no longer be a piece of this crystal. So its figures are unreliable, and none is given as a value.", "The remaining notes are on the crystal's structure and ground state.", "The crystal lies 21 meV per atom above another structure of this formula, a measured one (COD 1510402) in space group P2_1/c."], "on_the_method": {"known_error": "None applies, since it gives no value."}}, "run_times": {"this_property": ["The learned potential PET-OMat, first guess at the structure, which DFT may not use (11 atoms): 13 s on 4 vCPUs (Intel Xeon).", "The learned potential PET-OMat, screening and relaxations of candidate slabs, 3 runs (at most 128 atoms): from 2.1 min (1 face) to 8.8 min (13 faces) on 16 vCPUs (AMD EPYC), summing to 13 min.", "r²SCAN+rVV10 relaxation in a fixed cell, 8 runs (cell with vacuum): from 8 s (33 atoms, 9 k-points, 5 steps) to 85 s (44 atoms, 12 k-points, 9 steps) on 16 vCPUs, summing to 3.5 min.", "r²SCAN+rVV10 single point, 10 runs (cell with vacuum): from 10 s (33 atoms, 6 k-points) to 30 s (33 atoms, 16 k-points) on 16 vCPUs, summing to 2.8 min.", "r²SCAN+rVV10 single point, 4 runs: from 16 s (11 atoms, 80 k-points) to 37 s (33 atoms, 9 k-points, cell with vacuum) on 4 vCPUs (Intel Xeon), summing to 93 s.", "r²SCAN+rVV10 single point with band energies, 4 runs (cell with vacuum): from 25 s (44 atoms, 16 k-points, bands at 38 k-points) to 43 s (44 atoms, 16 k-points, bands at 24 k-points) on 16 vCPUs, summing to 2.2 min.", "r²SCAN+rVV10 single point with band energies, 2 runs (11 atoms, bands at 1 k-point): 12 s (50 k-points) and 13 s (75 k-points) on 4 vCPUs (Intel Xeon).", "HSE06 single point with band energies (11 atoms, 75 k-points, bands at 4 k-points): 14 s on 16 vCPUs (AMD EPYC).", "HSE06 single point, 3 runs (33 atoms, cell with vacuum): from 23 s to 82 s (both of those: 9 k-points) on 16 vCPUs, summing to 3.1 min.", "Together these used 6.8 vCPU-hours.", "These runs were for 4 cuts of its faces together."]}}